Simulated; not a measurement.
{"formula": "Pt8Ga2Sb", "space_group": "C2/m", "property": "orbital make-up of the electronic states", "method": {"name": "r²SCAN, with Löwdin's projections of the states", "program": "our DFT code", "known_error": "In our tests on 61 crystals, our DFT code and VASP agreed within 0.05 eV on a centre and 1 point on a share nine times in ten, but another choice of orbitals often changes a share by 10 to 60% of itself, and typically moves a centre by 0.1 eV, or by 0.3 for an early metal's d and 0.7 for a metal's p."}, "notes": ["Our DFT code projects the states on free atoms' orbitals, made orthogonal by Löwdin's method, and our own script averages over energy, so counts and shares are approximate.", "A shell's centre is the mean energy of the middle 80% of its filled states, over all its element's atoms, and its marks are the means around their 10% and 90% points. Its count includes its share of the bonds, so a formally empty shell has one too.", "Energies are from the Fermi level, and states are counted down to −12 eV, or −17 for Ga 4s, Ga 4p, Sb 5s and Sb 5p. A shell may have gaps between its marks, so its centre is a mean and needn't be a level. Weight in a distant band can pull a mark far out, and the centre too.", "Densities of states are of both spins, and are converged to about 5%, except beside narrow peaks and in dips. Those at the Fermi level are averaged over about 0.1 eV, so beside a steep edge they take in its tail.", "The rest of the states lies in shells that aren't named, such as most elements' outer s, or in no orbital, as between the atoms. Most metals' empty p shells aren't projected on, so their neighbours' counts and shares take in part of that weight.", "These states are calculated without spin–orbit coupling, which would split Pt 5d and Sb 5p."], "structure": {"cell": {"a": 14.169, "b": 3.85, "c": 6.637, "beta": 104.04}, "sites": [["Pt", "4i", 0.0989, 0, 0.5021], ["Pt", "4i", 0.1752, 0, 0.9521], ["Pt", "4i", 0.3258, 0, 0.7203], ["Pt", "4i", 0.4747, 0, 0.2634], ["Ga", "4i", 0.2951, 0, 0.3154], ["Sb", "2a", 0, 0, 0]], "relaxed_in": "r²SCAN", "starting_structure": "a calculated one from the Alexandria database"}, "values": {"filled_shells": {"Pt 5d": {"electrons_per_atom": 9.0, "centre_eV": -3.28, "lower_mark_eV": -5.7, "upper_mark_eV": -1.0}, "Ga 4s": {"electrons_per_atom": 1.1, "centre_eV": -7.9, "lower_mark_eV": -9.8, "upper_mark_eV": -2.7}, "Ga 4p": {"electrons_per_atom": 2.2, "centre_eV": -4.71, "lower_mark_eV": -7.7, "upper_mark_eV": -1.3}, "Sb 5s": {"electrons_per_atom": 1.6, "centre_eV": -10.49, "lower_mark_eV": -12.0, "upper_mark_eV": -3.0}, "Sb 5p": {"electrons_per_atom": 3.1, "centre_eV": -5.14, "lower_mark_eV": -7.3, "upper_mark_eV": -1.4}}, "states_at_the_fermi_level_per_eV_per_atom": 0.46, "mean_states_per_eV_per_atom_in_ranges_from_the_fermi_level": {"−1.5 to 0 eV": 0.84, "−0.3 to 0 eV": 0.42, "0 to 0.3 eV": 0.44, "0 to 1.5 eV": 0.36}, "shares_at_the_fermi_level_percent": {"Pt 5d": 66, "Ga 4p": 9, "Sb 5p": 6, "Ga 4s": 3, "Sb 5s": 2, "the rest": 14}, "states_at_the_fermi_level_per_eV_per_atom_of_its_element": {"Pt 5d": 0.42, "Ga 4s": 0.064, "Ga 4p": 0.24, "Sb 5s": 0.1, "Sb 5p": 0.29}}, "ground_state": {"method": "r²SCAN", "program": "our DFT code", "energy_above_hull_meV_per_atom": 85, "magnetic_order": "none"}, "notes_on_the_results": {"notes": ["Within 1.5 eV of the Fermi level the density of states, per eV and atom and averaged over about 0.1 eV, is highest (1.23) at the lower end of that range. Within 1.5 eV of the Fermi level it is lowest (0.29) at the upper end of that range."]}, "run_times": {"this_property": ["Our DFT code, r²SCAN single point with density of states (11 atoms, 600 k-points, 3,240-point k-mesh for the density of states): 1.9 min on 16 vCPUs (Intel Xeon)."]}}